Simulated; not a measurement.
{"material": "amorphous Zn₇₆In₂₄ oxide", "nominal_atomic_percent": {"In": 11.32, "O": 52.83, "Zn": 35.85}, "how_its_cells_were_made": "The learned potential PET-MAD-S 1.6 cooled 6 melts of about 102 atoms (starting temperature 2500 to 3000 K) at 57 to 170 K/ps, with its pressure corrected to DFT's, to 45% of their starting temperature, and then to 300 K in a few ps. VASP, in r²SCAN+rVV10 without spin, then relaxed each glass's atoms and volume at 0 K. Springs kept the hot anions from pairing. So fast a quench leaves more disorder than a real glass has, and the composition may really crystallise or unmix.", "cell": "Number 1 of 6. One cell's values scatter about the glass's.", "atoms_in_the_cell": {"In": 12, "O": 55, "Zn": 37}, "structure": {"method": "A learned potential's quench, last relaxed in r²SCAN+rVV10 by our DFT code.", "cubic_cell_side_angstrom": 10.857, "positions_angstrom": {"In": [[9.19, 1.33, 8.07], [3.49, 5.94, 9.44], [5.91, 2.3, 6.96], [6.0, 10.76, 4.26], [3.16, 2.41, 3.95], [7.31, 5.23, 2.08], [6.7, 4.16, 9.85], [10.28, 6.46, 1.28], [1.0, 0.63, 5.65], [8.07, 9.02, 10.33], [3.68, 2.75, 9.69], [10.05, 6.79, 4.52]], "O": [[0.86, 9.98, 10.41], [4.89, 4.45, 8.63], [4.98, 7.39, 9.51], [7.34, 8.92, 4.47], [6.67, 0.46, 1.19], [2.91, 6.31, 7.45], [6.79, 8.41, 1.03], [2.12, 3.79, 8.51], [7.15, 3.38, 5.71], [7.85, 0.78, 3.86], [9.62, 7.49, 10.49], [3.21, 9.48, 7.86], [10.34, 8.81, 4.98], [3.12, 7.71, 4.72], [10.74, 5.33, 8.6], [8.71, 10.61, 6.76], [0.76, 5.61, 5.38], [1.83, 9.63, 2.3], [6.14, 10.16, 9.25], [4.39, 3.71, 5.68], [8.58, 6.17, 5.81], [7.64, 5.4, 8.41], [5.46, 7.05, 6.53], [9.31, 9.48, 1.92], [3.77, 9.57, 0.36], [2.54, 1.16, 10.2], [6.79, 3.44, 2.92], [9.79, 1.56, 1.32], [0.43, 0.19, 7.55], [10.33, 2.25, 9.59], [0.03, 7.86, 7.88], [1.89, 1.9, 2.29], [2.95, 0.17, 5.11], [8.29, 4.52, 0.36], [5.73, 5.33, 0.69], [8.75, 6.59, 2.72], [7.91, 8.23, 8.35], [9.9, 3.44, 3.7], [10.65, 0.38, 4.06], [9.82, 3.07, 6.83], [3.87, 7.02, 1.85], [1.83, 6.98, 10.46], [5.85, 0.19, 6.33], [4.02, 1.8, 7.72], [4.89, 1.53, 3.38], [5.54, 2.54, 10.74], [2.91, 4.47, 3.13], [7.27, 2.28, 8.57], [8.71, 0.05, 9.82], [0.63, 7.03, 2.87], [1.65, 2.64, 5.44], [0.2, 4.55, 0.88], [6.07, 6.07, 3.77], [4.85, 9.41, 3.21], [2.97, 4.41, 0.11]], "Zn": [[1.75, 3.7, 1.62], [10.84, 1.93, 2.9], [7.88, 8.41, 2.67], [4.06, 5.08, 1.67], [8.39, 4.49, 6.81], [3.55, 7.97, 6.62], [5.35, 7.26, 0.56], [8.21, 2.67, 4.15], [0.51, 8.25, 9.7], [7.0, 7.14, 5.29], [0.97, 6.27, 7.22], [9.25, 6.64, 8.62], [5.84, 2.15, 1.79], [4.41, 9.34, 9.41], [8.92, 10.26, 4.79], [2.84, 3.18, 6.87], [4.74, 7.45, 3.57], [5.36, 9.92, 1.36], [2.29, 0.14, 0.94], [2.49, 8.18, 1.1], [0.24, 3.43, 8.27], [4.56, 5.33, 6.79], [3.94, 0.05, 6.81], [6.72, 0.96, 10.07], [6.43, 6.96, 8.24], [1.06, 5.1, 10.09], [8.43, 0.37, 1.99], [2.1, 6.15, 3.94], [0.06, 9.43, 3.04], [7.06, 9.91, 7.56], [10.44, 0.5, 10.69], [5.83, 4.24, 4.46], [0.02, 3.8, 5.29], [9.64, 3.21, 0.31], [10.17, 9.3, 6.98], [1.84, 10.78, 8.89], [2.96, 9.53, 3.84]]}}, "density": {"method": "The volume that VASP's r²SCAN+rVV10 gave after the learned potential's quench.", "known_error": "It was 4% from the measured density (root mean square) in 45 oxide glasses and dense films.", "g_per_cm3": 6.07}, "thermal_conductivity": {"method": "Calculated by the harmonic theory of Allen and Feldman, in r²SCAN+rVV10 without spin, by our plane-wave PAW DFT code. That relaxed the cell's atoms again at its volume, to 0.003 eV/Å, and found its force constants by perturbation theory, at 500 eV and Γ. They were interpolated to 4×4×4 wavevectors, with the long-ranged forces of the Born charges. A mode's diffusivity sums its couplings to the others by the heat flux, and we gave that sum's delta function a Gaussian's standard deviation of 0.89 meV, which is four spacings of the lower half of the modes. The modes have Bose–Einstein statistics, and the structure is frozen at every temperature. Anharmonicity, the long free paths of sound waves, any electrons' heat and a film's interfaces are left out.", "known_error": "It usually reads low, and it failed its check on films. For about 55 bulk oxide glasses at room temperature, it gave a median 0.8 of the measured value, and 0.65 to 1.1 for eight in ten. About a quarter of those were measured as diffusivities, which we multiplied by our own heat capacities. For 19 oxide and nitride films the median was 0.8 too, but that range was 0.5 to 1.6, and it predicted the changes between one laboratory's films no better than assuming none. In–Zn and In–Ga–Zn oxides read 0.45 to 0.75, and no oxide of Hf or Zr could be checked. Other temperatures are nearly unchecked, and the cold values can be much lower still, as Si₃N₄'s was at 100 K.", "at_300_k_w_per_m_k": 0.765, "along_x_y_and_z_at_300_k_w_per_m_k": [0.763, 0.738, 0.795], "by_temperature_w_per_m_k": {"100 K": 0.466, "150 K": 0.59, "200 K": 0.672, "250 K": 0.728, "300 K": 0.765, "400 K": 0.809, "500 K": 0.833, "600 K": 0.847}}, "dielectric_response": {"method": "Perturbation theory in r²SCAN+rVV10 by our DFT code, on a shifted 2×2×2 mesh, with the ions' part from the harmonic modes at Γ. One soft mode can dominate that part in a cell.", "known_error": "These weren't themselves checked against measurements. In 356 oxide cells both constants were a median 2% above those of a method in VASP, whose static constant erred by about 25% against measured oxides. That one was 1.6 to 1.8 times too high for five of nine films with much La or Zr, and only 0.4 to 0.6 of the four highest measured constants, those of Nb₂O₅, SrTa₂O₆, LaLuO₃ and a bismuth borate.", "electronic_dielectric_constant": 4.56, "static_dielectric_constant": 14.1, "mean_born_charges_e": {"In": 3.18, "O": -2.11, "Zn": 2.11}}, "notes_on_the_results": {"remarks": ["1 of the 6 melts showed Bragg peaks at first, and ended amorphous only when cooled again, faster."]}, "run_times": ["r²SCAN+rVV10 relaxation, perturbation theory with a field and Allen–Feldman sums in our DFT code (104 atoms): 848 s on 16 vCPUs (AMD EPYC)."]}